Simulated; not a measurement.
{"formula": "MgAu2", "space_group": "Cmcm", "property": "band gap", "method": {"name": "HSE06, without phonons or spin–orbit coupling", "program": "dft", "known_error": "In our tests HSE06 closed several narrow gaps, of up to 0.3 eV, and an optical one of 0.75 eV. A zero can also be false where the real crystal has a lower symmetry."}, "structure": {"cell": {"a": 8.827, "b": 4.919, "c": 4.834}, "sites": [["Mg", "4c", 0, 0.212, 0.25], ["Au", "8g", 0.1615, 0.7065, 0.25]], "relaxed_in": "r²SCAN", "starting_structure": "a calculated one from the Alexandria database"}, "values": {"band_gap_eV": 0.0, "band_gap_with_spin_orbit_eV": null}, "ground_state": {"method": "r²SCAN", "program": "dft", "energy_above_hull_meV_per_atom": 5, "band_gap_eV": 0.0, "band_gap_with_spin_orbit_eV": 0.0, "magnetic_order": "none"}, "notes_on_the_results": {"notes": ["HSE06 with spin–orbit coupling wasn't run, since so plain a metal would have no gap with it either."]}, "run_times": {"this_property": ["HSE06 single point with band energies (6 atoms, 162 k-points, bands at 7 k-points): 32 s on 16 vCPUs (Intel Xeon)."]}}